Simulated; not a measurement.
{"formula": "YIrB4", "space_group": "Cmmm", "property": "Mössbauer parameters", "of": {"nucleus": "193Ir"}, "method": {"name": "r²SCAN", "program": "dft", "known_error": "These runs use's own PAW data, which differ from the ground state's."}, "notes": ["Spin–orbit coupling is left out, which can move the gradients at and beside Ir. In our tests it moved some heavy elements' by next to nothing, and Bi's in Bi₂Se₃ by over half."], "values": {"sites": {"Ir": {"isomer_shift_mm_per_s": -0.06, "quadrupole_splitting_mm_per_s": 0.52, "Vzz_1e21_V_per_m2": 3.3, "asymmetry": 0.35, "Vzz_axis": "along a"}}}, "structure": {"cell": {"a": 7.379, "b": 9.382, "c": 3.555}, "sites": [["Y", "4i", 0, 0.2024, 0], ["Ir", "4g", 0.3071, 0, 0], ["B", "4h", 0.1211, 0, 0.5], ["B", "4j", 0, 0.4087, 0.5], ["B", "8q", 0.2202, 0.3416, 0.5]], "relaxed_in": "r²SCAN", "starting_structure": "a calculated one, made by putting other elements into a structure from the Materials Project or the Crystallography Open Database and relaxing it with the learned potential PET-OMat"}, "ground_state": {"method": "r²SCAN", "program": "dft", "energy_above_hull_meV_per_atom": 49, "magnetic_order": "none"}, "notes_on_the_results": {"notes": ["The parameters are for atoms at rest. Velocities are for the γ ray of 73 keV. The splitting has the sign of eQVzz, for the ground level's tabulated quadrupole moment Q of +751 mb (Stone, IAEA, INDC(NDS)-0833, 2021).", "By Löwdin's projections in the DFT code, Ir's d orbitals hold 7.70 electrons, and dxy + dx²−y² − (dxz + dyz)/2 − dz² is −0.15, with z along the axis of Vzz. These counts move charge from anions to cations, so they compare only between sites with like neighbours, and to about 0.03 electron. A positive imbalance makes Vzz more positive, but uneven p orbitals, which aren't counted, often outweigh it.", "The isomer shift is against Ir metal, from the density at the nucleus by a straight line that is fitted to the measured shifts of 7 sites. So few sites make the known error itself unsure, and five of them are complex ions, which we calculated in salts of our own choice.", "The remaining notes are on the crystal's structure and ground state.", "The crystal lies 49 meV per atom above another structure of this formula, one built by analogy with a form of YNiB₄, in space group I4/mmm."]}, "run_times": {"this_property": ["r²SCAN single point with electric field gradients (12 atoms, 1,458 k-points): 47 s on 4 vCPUs (Intel Xeon).", "r²SCAN single point with electric field gradients on a coarser k-mesh as a check (12 atoms, 686 k-points): 29 s on 4 vCPUs (Intel Xeon).", "r²SCAN single point (12 atoms, 686 k-points): 23 s on 4 vCPUs (AMD EPYC).", "Together these used 6.6 vCPU-minutes."]}}